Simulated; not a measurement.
{"formula": "Li2Mg3PaSe6", "space_group": "C2/m", "property": "electric field gradients and quadrupole couplings", "method": {"name": "r²SCAN", "program": "dft", "known_error": "In our tests on 74 crystals, none a known magnet or with a U, 83 quadrupole couplings lay typically 10% from the measured ones, but small ones can be far off, and in four salts with nearly degenerate d orbitals Fe's Mössbauer splittings were mostly 1.6 to 3 times too large."}, "notes": ["The gradients are for atoms at rest. Vzz is the tensor's principal value of largest size. A coupling is the size of eQVzz/h, for the isotope's tabulated quadrupole moment Q (Stone, IAEA, INDC(NDS)-0833, 2021). A site's number counts its element's sites in the structure's order.", "Spin–orbit coupling is left out, which can move the gradients at and beside Pa. In our tests it moved some heavy elements' by next to nothing, and Bi's in Bi₂Se₃ by over half.", "The gradients are those of the magnetic state, whose order, uneven filling of the orbitals or slight distortion can give a site a gradient or an asymmetry that the structure's symmetry forbids. Where it makes a site's atoms differ, the largest is given. An NQR line leaves out the hyperfine field of that order, which would split it.", "The remaining notes are on the crystal's structure and ground state.", "Few compounds of Pa have been made, so a missing competing phase is likelier than usual.", "A partly filled 5f shell has several states in r²SCAN, and a calculation can end in one that is up to 0.1 eV per atom above the lowest, with another gap and another ranking of the magnetic orders.", "r²SCAN puts the filled 5f levels of protactinium too high and the empty ones too low, so the real gap may be much wider than r²SCAN's.", "With spin–orbit coupling a gap in r²SCAN is usually too narrow, so it needn't be nearer the real one than the gap without.", "r²SCAN can choose the wrong magnetic order, or give one to a crystal that really has none."], "caution": "The crystal's structure or ground state is in some doubt; see the notes after the results.", "values": {"sites": {"Li": {"Vzz_1e21_V_per_m2": 0.007, "asymmetry": 0.35, "isotope": "7Li", "quadrupole_coupling_size_MHz": 0.0068, "highest_NQR_line_MHz": 0.0035}, "Mg1": {"Vzz_1e21_V_per_m2": 0.31, "asymmetry": 0.13, "Vzz_axis": "towards a neighbouring Se", "isotope": "25Mg", "quadrupole_coupling_size_MHz": 1.51, "highest_NQR_line_MHz": 0.45}, "Mg2": {"Vzz_1e21_V_per_m2": -0.182, "asymmetry": 0.09, "Vzz_axis": "towards a neighbouring Se", "isotope": "25Mg", "quadrupole_coupling_size_MHz": 0.876, "highest_NQR_line_MHz": 0.262}, "Pa": {"Vzz_1e21_V_per_m2": null}, "Se1": {"Vzz_1e21_V_per_m2": -1.94, "asymmetry": 0.49}, "Se2": {"Vzz_1e21_V_per_m2": -1.72, "asymmetry": 0.38}}}, "structure": {"cell": {"a": 6.828, "b": 11.817, "c": 6.856, "beta": 109.53}, "sites": [["Li", "4g", 0, 0.1668, 0], ["Mg", "2c", 0, 0, 0.5], ["Mg", "4h", 0, 0.3357, 0.5], ["Pa", "2b", 0, 0.5, 0], ["Se", "4i", 0.2489, 0, 0.2572], ["Se", "8j", 0.2455, 0.168, 0.7378]], "relaxed_in": "r²SCAN", "starting_structure": "a calculated one from the Alexandria database"}, "ground_state": {"method": "r²SCAN", "program": "dft", "energy_above_hull_meV_per_atom": 1, "magnetic_order": "antiferromagnetic", "kind_of_order_is_decided_in_this_method": false}, "notes_on_the_results": {"notes": ["In 10²¹ V/m², Vzz comes out as −2.5 (asymmetry 0.32) at Pa. That isn't given as a value, since the f shell may be partly filled, and this calculation can't be relied on for which of its orbitals are filled.", "The remaining notes are on the crystal's structure and ground state.", "The ground state's moments on protactinium are the spins alone, without the orbital moments that spin–orbit coupling brings. The real moments on protactinium, and their order, may be quite different, or they may vanish.", "The magnetic order is undecided, since the lowest states are too close to rank with confidence.", "The gap depends on the order: in r²SCAN and on the same k-points, another state, with a net moment of 1.0 μB per formula unit, has a gap that is 0.09 eV narrower.", "The ground state's band edges weren't searched for again with spin–orbit coupling, so its gap with that may be too wide."]}, "run_times": {"this_property": ["r²SCAN single point with electric field gradients (24 atoms, 96 k-points, spin-polarised): 58 s on 16 vCPUs (Intel Xeon)."]}}